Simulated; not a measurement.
{"formula": "Ti4Rh5Ga", "space_group": "P4/mmm", "property": "electric field gradients and quadrupole couplings", "method": {"name": "r²SCAN", "program": "dft", "known_error": "In our tests on 74 crystals, 83 quadrupole couplings of various elements lay typically 10% from the measured ones, and within 25% four times in five, though small ones can be far off."}, "notes": ["The gradients are for atoms at rest. Vzz is the tensor's principal value of largest size. A coupling is the size of eQVzz/h, for the isotope's tabulated quadrupole moment Q (Stone, IAEA, INDC(NDS)-0833, 2021). A site's number counts its element's sites in the structure's order."], "caution": "Some of these results are doubtful; see the notes after them.", "values": {"sites": {"Ti1": {"Vzz_1e21_V_per_m2": 0.44, "asymmetry": 0.0, "isotope": "49Ti", "quadrupole_coupling_size_MHz": 2.62, "highest_NQR_line_MHz": 0.562}, "Ti2": {"Vzz_1e21_V_per_m2": 0.91, "asymmetry": 0.0, "isotope": "49Ti", "quadrupole_coupling_size_MHz": 5.43, "highest_NQR_line_MHz": 1.16}, "Rh1": {"Vzz_1e21_V_per_m2": -2.26, "asymmetry": 0.0}, "Rh2": {"Vzz_1e21_V_per_m2": -3.72, "asymmetry": 0.0}, "Rh3": {"Vzz_1e21_V_per_m2": -4.14, "asymmetry": 0.0}, "Ga": {"Vzz_1e21_V_per_m2": -3.12, "asymmetry": 0.0, "Vzz_axis": "along c (towards a neighbouring Ti)", "isotope": "69Ga", "quadrupole_coupling_size_MHz": 12.9, "highest_NQR_line_MHz": 6.46}}}, "structure": {"cell": {"a": 3.145, "c": 14.698}, "sites": [["Ti", "2g", 0, 0, 0.1001], ["Ti", "2g", 0, 0, 0.3043], ["Rh", "1c", 0.5, 0.5, 0], ["Rh", "2h", 0.5, 0.5, 0.2026], ["Rh", "2h", 0.5, 0.5, 0.4019], ["Ga", "1b", 0, 0, 0.5]], "relaxed_in": "r²SCAN", "starting_structure": "a calculated one from the Alexandria database"}, "ground_state": {"method": "r²SCAN", "program": "dft", "energy_above_hull_meV_per_atom": 73, "magnetic_order": "none"}, "notes_on_the_results": {"notes": ["By Löwdin's projections, Ga's p orbital along the axis of Vzz holds 0.87 electrons, and the two across it 0.75 each on average. These counts move charge from anions to cations, so they compare only between sites with like neighbours, and to about 0.03 electron. In our tests an imbalance of under 0.2 electron followed the gradient poorly.", "At Ti1, Ti2, Rh1, Rh2 and Rh3, a coarser mesh of k-points may change the gradient by up to a quarter, or by 0.04 × 10²¹ V/m² where it is small."]}, "run_times": {"this_property": ["r²SCAN single point with electric field gradients (10 atoms, 2,592 k-points): 25 s on 16 vCPUs (AMD EPYC).", "r²SCAN single point with electric field gradients (10 atoms, 1,176 k-points): 37 s on 4 vCPUs (AMD EPYC).", "r²SCAN single point (10 atoms, 676 k-points): 30 s on 4 vCPUs (AMD EPYC).", "Together these used 11 vCPU-minutes."]}}